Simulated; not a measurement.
{"formula": "La2CoO4", "space_group": "Cmce", "property": "dielectric response", "method": {"name": "r²SCAN+U (U = 2.3 eV on Co) finite displacements for the vibrations and the Born charges, by forces and Berry phases, and HSE06 perturbation theory for the electronic permittivity, at 0 K, in its magnetic order", "program": "dft", "known_error": "In our tests of this method on magnetic insulators in which HSE06 gave a value, most of them with a U, the electronic permittivity was typically 5% from the measured one (12 crystals, whose mean errors reached 10%), and the static one typically 7% (15, many measured at room temperature, whose mean errors reached 21%)."}, "notes": ["Perturbation theory here doesn't take r²SCAN with spin, so the electronic permittivity is HSE06's, on the same structure.", "The indices and the reflectance, at normal incidence, hold well below the gap and above the vibrations, and the polarisability is by Clausius and Mossotti's relation. A single permittivity is a mean over directions, and the single index and the reflectance follow from the mean electronic permittivity. The principal indices are listed lowest first, and the birefringence is their spread.", "Tensors have x along a and y in the plane of a and b, and a Born tensor is that of the atom at its site's listed position, with a row for each direction of the field. An element's sites are numbered in the structure's order.", "The listed frequencies are harmonic, at Γ and transverse, with each degenerate set given once. Stability away from Γ wasn't calculated.", "The remaining notes are on the crystal's structure and ground state.", "In our tests on oxides, the gap in r²SCAN with a U missed measured ones by 0.5 eV on average, and was about as often too wide as too narrow.", "r²SCAN+U can choose the wrong magnetic order, or give one to a crystal that really has none."], "values": {"static_permittivity": 36.9, "electronic_permittivity": 4.57, "ionic_permittivity": 32.4, "refractive_index": 2.14, "principal_refractive_indices": [2.096, 2.14, 2.177], "birefringence": 0.081, "reflectance_below_the_gap": 0.131, "electronic_polarisability_Å3_per_formula_unit": 12.6, "static_permittivity_tensor": [[62.8, 0, 0], [0, 25.8, 0], [0, 0, 22.2]], "electronic_permittivity_tensor": [[4.39, 0, 0], [0, 4.74, 0], [0, 0, 4.58]], "born_charges_e": [{"site": "La", "mean": 4.21, "tensor": [[3.77, 0, 0], [0, 4.72, -0.23], [0, 0, 4.14]]}, {"site": "Co", "mean": 1.97, "tensor": [[2.06, 0, 0], [0, 1.58, -0.06], [0, -0.21, 2.26]]}, {"site": "O1", "mean": -2.54, "tensor": [[-2.6, 0, -0.04], [0, -2.26, 0], [-0.08, 0, -2.77]]}, {"site": "O2", "mean": -2.65, "tensor": [[-2.2, 0, 0], [0, -3.24, 0.47], [0, 0.46, -2.5]]}], "infrared_active_frequencies_cm-1": [82, 110, 144, 158, 158, 169, 189, 226, 259, 288, 303, 325, 356, 386, 494, 597, 624], "permittivity_that_each_adds": [17.8, 0.48, 0.04, 0.2, 0.37, 2.09, 0.15, 6.48, 1.76, 1.42, 0.09, 0.87, 0.04, 0.16, 0.18, 0.13, 0.11], "other_optical_frequencies_cm-1": [37, 72, 87, 110, 122, 146, 150, 154, 192, 198, 198, 233, 260, 285, 292, 305, 318, 366, 406, 474, 497, 686], "highest_polar_longitudinal_frequency_cm-1": 673}, "structure": {"cell": {"a": 5.465, "b": 12.581, "c": 5.672}, "sites": [["La", "8f", 0, 0.1379, 0.4839], ["Co", "4a", 0, 0, 0], ["O", "8e", 0.25, 0.484, 0.25], ["O", "8f", 0, 0.1814, 0.0653]], "relaxed_in": "r²SCAN+U (U = 2.3 eV on Co)", "starting_structure": "a calculated one from the Open Quantum Materials Database"}, "ground_state": {"method": "r²SCAN+U", "program": "dft", "energy_above_hull_meV_per_atom": 13, "magnetic_order": "antiferromagnetic"}, "notes_on_the_results": {"notes": ["Of the 32.4 that the ions add to the mean permittivity, 17.8 comes from the vibration at 82 cm⁻¹ (kinetic energy 78% O and 17% La) and 6.48 from that at 226 cm⁻¹ (79% O and 12% La). The polar vibrations' mean frequency, weighted by what each adds and taken over inverse squares, is 105 cm⁻¹.", "The lowest optical vibration's kinetic energy is 77% La and 23% O, and the highest one's 100% O.", "The structure's symmetry forbids piezoelectricity.", "For comparison, the crystal was relaxed again and calculated wholly in PBEsol, with a U of 3.32 eV on Co. Its volume there is 2.5% smaller. That gives a mean electronic permittivity of 5.61 and a static one of 40.2, with the lowest vibration at 32 cm⁻¹. That relaxation, and any run in PBEsol with phonons or Berry phases, count in this record's times, but not in its values."]}, "run_times": {"this_property": ["r²SCAN+U finite-difference Γ-point phonons with their ground state (14 atoms, 96 k-points, spin-polarised): 15 min on 16 vCPUs (AMD EPYC).", "r²SCAN+U single point with Berry-phase polarisation, 14 runs (14 atoms, 180 k-points, spin-polarised): 54 s to 2.4 min each on 16 vCPUs (AMD EPYC), summing to 24 min.", "HSE06 single point (14 atoms, 36 k-points, spin-polarised): 3.6 min on 16 vCPUs (AMD EPYC).", "HSE06 DFPT permittivity and Born charges with their ground state (14 atoms, 36 k-points, spin-polarised): 13 min on 32 vCPUs (AMD EPYC).", "PBEsol+U single point, 4 runs (14 atoms, spin-polarised): from 11 s (36 k-points, light settings) to 18 s (48 k-points) on 4 vCPUs (AMD EPYC), summing to 59 s.", "PBEsol+U single point (14 atoms, 200 k-points, spin-polarised): 19 s on 16 vCPUs (AMD EPYC).", "PBEsol+U search for the lowest filling of the orbitals, 2 runs (14 atoms, 3×3×3 k-mesh, spin-polarised, light settings): 11 to 64 s each on 4 vCPUs (AMD EPYC).", "PBEsol+U relaxation (14 atoms, 48 k-points, spin-polarised, 7 steps): 15 s on 16 vCPUs (AMD EPYC).", "PBEsol+U single point with band energies, 2 runs (14 atoms, 200 k-points, spin-polarised): 13 s (bands at 10 k-points) and 15 s (bands at 88 k-points) on 16 vCPUs (AMD EPYC).", "PBEsol+U DFPT Γ-point phonons, permittivity and Born charges with their ground state (14 atoms, 96 k-points, 384-point k-mesh for the field's response in a reduced basis, spin-polarised): 18 min on 16 vCPUs (AMD EPYC).", "Together these used 23 vCPU-hours."]}}